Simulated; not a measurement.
{"formula": "SrMgPd2Zn2", "space_group": "P-3m1", "property": "optical response and colour of a metal", "method": {"name": "r²SCAN", "program": "dft", "known_error": "In our tests on 21 metals, its reflectance near 633 nm missed the measured one by 4 percentage points in the median, but by 19 to 28 in copper, TiN and AuAl₂, and in an earlier test by 38 in VN."}, "notes": ["The spectrum is that of independent particles, without local fields or spin–orbit coupling. The free electrons' damping isn't calculated, but taken as 0.1 eV. The transitions between bands are smeared by 0.1 eV, and their lifetimes, which would smooth peaks and dips, are left out.", "A reflectance is a flat surface's at normal incidence, and the colour is that of its mirror reflection in daylight. They and ε are means over polarisations. The film is free-standing and has that mean ε, and the sunlight is AM1.5G. The sphere is far smaller than the wavelength, and a value for a range is a mean over photon energy.", "The lowest plasmon is taken as the first energy at which ε₁ rises through zero with an ε₂ under 2, or under 5 if that zero is sharp. The strongest peak of energy loss can lie far higher."], "structure": {"cell": {"a": 4.398, "c": 7.226}, "sites": [["Sr", "1a", 0, 0, 0], ["Mg", "1b", 0, 0, 0.5], ["Pd", "2d", "1/3", "2/3", 0.3231], ["Zn", "2d", "1/3", "2/3", 0.6874]], "relaxed_in": "r²SCAN", "starting_structure": "a calculated one from the Alexandria database"}, "values": {"unscreened_plasma_energy_of_free_electrons_eV": 5.78, "least_unscreened_plasma_energy_over_polarisations_eV": 4.11, "polarisation_of_plasmon_and_onset": "across c", "lowest_plasmon_eV": 6.62, "interband_onset_eV": null, "reflectance_percent": {"450 nm": 53, "550 nm": 79, "633 nm": 80, "650 nm": 79}, "permittivity_at_633_nm": {"ε1": -8.3, "ε2": 16}, "interband_ε2": {"0.5 eV": 58, "0.75 eV": 25, "1 eV": 30, "1.25 eV": 12, "1.5 eV": 9.7, "2 eV": 15, "3 eV": 6.1, "5 eV": 3.1}, "plasmonic_quality_−ε1/ε2_at_633_nm": 0.51, "colour_CIELAB": {"L*": 90, "a*": -3, "b*": 19, "C*": 20}, "sunlight_absorbed_by_an_opaque_piece_percent": 28, "daylight_through_a_10_nm_film_percent": 36, "width_of_hyperbolic_range_eV": 0.17, "absorption_of_a_small_sphere_in_water_um2_per_um3": {"400 to 700 nm": 32, "700 to 1350 nm": 3.5}, "mean_interband_ε2_from_800_to_2500_nm": 24}, "ground_state": {"method": "r²SCAN", "program": "dft", "energy_above_hull_meV_per_atom": 17, "magnetic_order": "none"}, "notes_on_the_results": {"notes": ["The free electrons' plasma energy is 5.78 eV (6.5 across c and 4.1 along c). The plasmon is given for light polarised across c, where the crystal conducts best. With the transitions between bands, the lowest plasmon lies at 6.62 eV, where that polarisation's ε₁ rises through zero and ε₂, with the free electrons' part, is 1.8. By axis, the lowest plasmons are: 6.62 eV across c and none under 8 eV (a zero at 1.01 eV is too damped) along c.", "Up to 8 eV, the mean ε₂ of the transitions between bands has a local peak of 16 at 2.0 eV. For light polarised across c, the ε₂ of the transitions between bands is already over 1 at 0.3 eV, the lowest energy that is looked at, so no onset is given. A clear window, in which it stays under 1 just above the plasmon, is looked for only where the plasmon lies under 5 eV.", "At 633 nm, by axis, ε is −16 + 4.0i across c and 6.5 + 40i along c. Depending on the polarisation, it reflects 89% across c and 62% along c, a contrast of 27 points.", "The absorption of a small sphere of it in water has no strong, clear peak between 0.5 and 5 eV, but rises to 102 μm² per μm³ by 5 eV. The sphere's plasmon needs ε₁ near −3.5 and a small ε₂.", "From 1.46 eV to 1.63 eV the crystal is hyperbolic: ε₁ is negative for one polarisation and positive for another, and in both larger in size than ε₂. The loss matters least at 1.56 eV, where ε is −24 + 9.4i across c and 16 + 14i along c. Its lower end is set by the positive ε₁, and just beyond it ε is 12 + 12i along c. Its upper end is set by the positive ε₁, and just beyond it ε is 17 + 18i along c."]}, "run_times": {"this_property": ["r²SCAN single point with independent-particle optics (6 atoms, 600 k-points, 93 bands, k·p interpolation between the k-points): 53 s on 4 vCPUs (AMD EPYC)."]}}